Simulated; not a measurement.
{"formula": "NbFe4Ag", "space_group": "F-43m", "property": "Bader charges", "method": {"name": "r²SCAN, with Bader's analysis of the density", "program": "our DFT code", "known_error": "In our tests on over 100 crystals, our DFT code's and VASP's mean charges of an element differed by 0.01 e in the median, and by about 0.3 e at most, in perchlorates, where our DFT code's match a calculation with all the electrons."}, "notes": ["A Bader charge is not an oxidation state: in a salt it's usually smaller, and in an alloy it also counts how the atoms share the space.", "Our own script averages the atoms' charges, and gives any maximum of the density on a bond between two like atoms of a non-metal or metalloid to those atoms.", "Electrons between the atoms, as in an electride, count as an atom's unless the density has a maximum there.", "The remaining notes are on the crystal's structure and ground state.", "r²SCAN puts the magnetic metals Cr, Fe and Co too low in energy beside many of their compounds, so one that has been made can seem unstable, most of all where that element is among its competing phases.", "r²SCAN can give a metal moments that are too large, or that the real one lacks, and can choose the wrong order."], "structure": {"cell": {"a": 6.884}, "sites": [["Nb", "4a", 0, 0, 0], ["Fe", "16e", 0.6261, 0.6261, 0.6261], ["Ag", "4c", 0.25, 0.25, 0.25]], "relaxed_in": "r²SCAN", "starting_structure": "a calculated one from the Alexandria database"}, "values": {"mean_charges_e": {"Nb": 1.05, "Fe": -0.15, "Ag": -0.44}, "mean_basin_volumes_Å3": {"Nb": 14.8, "Fe": 12.4, "Ag": 17.0}}, "ground_state": {"method": "r²SCAN", "program": "our DFT code", "energy_above_hull_meV_per_atom": 131, "magnetic_order": "ferrimagnetic"}, "run_times": {"this_property": ["Our DFT code, r²SCAN single point with Bader charges (6 atoms, 10×10×10 k-mesh, spin-polarised): 88 s on 4 vCPUs (Intel Xeon)."]}}